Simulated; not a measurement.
{"formula": "Rb2SnTe3O12", "space_group": "R-3m", "property": "spin–orbit splittings at the band edges", "method": {"name": "r²SCAN with spin–orbit coupling", "program": "dft", "known_error": "In our tests on 11 semiconductors with no atom heavier than tellurium, r²SCAN's split-off energies were typically 5% under the measured ones (in Carrier and Wei, arXiv:cond-mat/0403409), while its gaps are usually too narrow, and its spin splittings have had only one test against measurement (Sakano et al., arXiv:1205.3005)."}, "notes": ["The bands, and so the gap, were made self-consistent with spin–orbit coupling, with no atom moved.", "The crystal has an inversion, which with time reversal keeps every level twofold, so no band's spins are split.", "Coordinates of k are in the reciprocal axes of the conventional cell.", "The remaining notes are on the crystal's structure and ground state.", "The gap of an oxide of Zn, Cd, In or tetravalent Sn in r²SCAN is often half the real one."], "values": {"r²SCAN_gap_without_the_coupling_eV": 1.75, "r²SCAN_gap_with_the_coupling_eV": 1.76, "valence_top_at": "near k = (0.28, 0, 1.28)", "conduction_bottom_at": "Γ", "valence_spin_splitting_meV": 0, "valence_spin_splitting_coefficient_α_eV_Å": 0, "conduction_spin_splitting_meV": 0, "conduction_spin_splitting_coefficient_α_eV_Å": 0}, "structure": {"cell": {"a": 7.232, "c": 17.615}, "sites": [["Rb", "6c", 0, 0, 0.3741], ["Sn", "3a", 0, 0, 0], ["Te", "9d", 0.5, 0, 0.5], ["O", "18h", 0.1312, 0.8688, 0.1877], ["O", "18h", 0.1378, 0.8622, 0.9378]], "relaxed_in": "r²SCAN", "starting_structure": "a guess, made by putting other elements into another crystal's structure, and relaxing or resizing it with learned potentials"}, "ground_state": {"method": "r²SCAN", "program": "dft", "energy_above_hull_meV_per_atom": 0, "magnetic_order": "none"}, "notes_on_the_results": {"notes": ["Without the coupling, neither edge is a threefold level that lies clear of the other bands, so no split-off energy is given."]}, "run_times": {"this_property": ["r²SCAN+SOC single point with band energies (18 atoms, 50 k-points, with a search for the band edges over many further k-points): 25 s on 16 vCPUs (Intel Xeon)."]}}